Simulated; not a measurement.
{"material": "amorphous Ta₀.₆Si₀.₄O₂.₃ on Ge", "family": "amorphous insulators on silicon, germanium and other cubic channels", "design": {"channel": "Ge", "host": "Ta", "guest": "Si", "share": 0.4, "nitrogen": 0}, "what": "one cell of amorphous Ta₀.₆Si₀.₄O₂.₃", "formula": "Ta18O69Si12", "method": "Quenched from the melt with the learned potential PET-MAD, which also gave the vibrations, and relaxed with its cell in r²SCAN (our DFT code). The gap with vibrations is from one snapshot, so its difference from the gap at rest is noisy. A gap is at Γ. It passes over one filled level for every 20 anions, and up to as many empty ones that are spread over fewer than ten atoms. The optical permittivity is from r²SCAN in VASP.", "check_against_measurements": {"summary": "This method failed its check, against internal photoemission from one group on 12 channels and photoemission from seven groups on silicon. Between channels, a change in the insulator's conduction edge over the channel's valence edge was 0.68 eV off (root mean square), where 0.5 was allowed and predicting no change gives 0.70. A change of insulator was 0.69 eV off for electrons, against 0.64, and 0.87 for holes, against 0.92. Without silica, both were about twice as far off as predicting no change. Against internal photoemission, the conduction edges of insulators other than silica lay 0.5 eV too low on silicon, on average, and 0.5 eV too high on germanium. Barriers for holes were 0.7 eV too high on average, and Al₂O₃'s and HfO₂'s on silicon 0.9 to 2.3 eV too high. Nine of the alloy channels weren't compared, SiGe among them. The channel's gap, which the barrier for electrons subtracts, is unchecked, as are the density, the permittivity and the bonds.", "properties": {}}, "caveats": ["By our own rule, a cell is partly crystallised if its cations' strongest Bragg peak is over half a perfect crystal's. Glassy ones have 0.15 to 0.4 of it, and some lie between.", "The hybrid's gaps of these glasses can miss those of real films by about 2 eV either way. Silica's is 9.9 eV against a measured 8.9 (Afanas'ev and Stesmans, 2000)."], "quench_ps": 14.1, "partly_crystallised": false, "density_g_cm3": 5.006, "optical_permittivity_zz": 3.123, "gap_ev": {"r2scan": 4.195, "hse06": 5.314, "dielectric_dependent_pbe0": 6.765, "dielectric_dependent_pbe0_with_vibrations": 6.264}, "cations": {"Si": {"anions_around": 4.0, "median_bond_angstrom": 1.616}, "Ta": {"anions_around": 5.222, "median_bond_angstrom": 1.939}}, "largest_force_left_ev_angstrom": 0.044, "structure_from_learned_potential": {"lattice_angstrom": [[11.533, 0.0, 0.0], [0.0, 11.533, 0.0], [0.0, 0.0, 11.533]], "sites_fractional": [["O", 0.0119, 0.1927, 0.9907], ["Ta", 0.7923, 0.774, 0.8881], ["O", 0.8842, 0.2184, 0.4982], ["O", 0.7257, 0.7291, 0.1935], ["Ta", 0.7619, 0.0732, 0.1822], ["O", 0.4666, 0.3647, 0.3476], ["O", 0.4412, 0.2231, 0.1523], ["Ta", 0.1157, 0.4477, 0.6561], ["O", 0.0509, 0.0028, 0.8538], ["O", 0.8359, 0.9877, 0.5844], ["Si", 0.3757, 0.928, 0.9709], ["O", 0.8375, 0.9317, 0.8621], ["O", 0.6994, 0.3823, 0.4208], ["O", 0.5305, 0.5593, 0.6768], ["O", 0.8583, 0.8006, 0.0361], ["Si", 0.4242, 0.4825, 0.2842], ["Si", 0.5605, 0.9023, 0.7909], ["Ta", 0.7195, 0.2213, 0.4485], ["O", 0.4236, 0.9135, 0.1], ["Ta", 0.4267, 0.3396, 0.0344], ["O", 0.59, 0.1837, 0.796], ["O", 0.0695, 0.3695, 0.1862], ["O", 0.3358, 0.1597, 0.4644], ["Si", 0.0164, 0.1784, 0.4715], ["O", 0.1489, 0.8473, 0.3072], ["O", 0.8112, 0.0764, 0.0274], ["O", 0.6742, 0.179, 0.5958], ["O", 0.4079, 0.2398, 0.9025], ["O", 0.2633, 0.0105, 0.9515], ["O", 0.6466, 0.9866, 0.7218], ["O", 0.0105, 0.0483, 0.407], ["O", 0.7793, 0.0893, 0.3548], ["Si", 0.8577, 0.7161, 0.1487], ["O", 0.7422, 0.236, 0.1773], ["O", 0.9476, 0.8037, 0.4591], ["O", 0.2938, 0.5157, 0.3208], ["O", 0.7609, 0.6142, 0.9408], ["O", 0.5176, 0.8228, 0.2866], ["O", 0.6357, 0.7956, 0.8436], ["O", 0.265, 0.2892, 0.2865], ["Ta", 0.1212, 0.2439, 0.1011], ["Si", 0.4914, 0.9432, 0.2174], ["Si", 0.8575, 0.5261, 0.9942], ["O", 0.8974, 0.7122, 0.7804], ["O", 0.4232, 0.4764, 0.9101], ["O", 0.1448, 0.7066, 0.5135], ["Ta", 0.1576, 0.8783, 0.9029], ["O", 0.1674, 0.4393, 0.5025], ["Ta", 0.8711, 0.9525, 0.4432], ["Ta", 0.2672, 0.0896, 0.5843], ["O", 0.4738, 0.8383, 0.6993], ["O", 0.4572, 0.3424, 0.7031], ["O", 0.4257, 0.4664, 0.1449], ["O", 0.5946, 0.3358, 0.0263], ["O", 0.8172, 0.1469, 0.7798], ["O", 0.9037, 0.9846, 0.2117], ["O", 0.2509, 0.3081, 0.0381], ["Ta", 0.5002, 0.7039, 0.608], ["Si", 0.0098, 0.6401, 0.8297], ["O", 0.3807, 0.7317, 0.5064], ["O", 0.2473, 0.4152, 0.7466], ["O", 0.0783, 0.5984, 0.7154], ["Si", 0.708, 0.3541, 0.1041], ["O", 0.0908, 0.8978, 0.0666], ["O", 0.5386, 0.5636, 0.3293], ["O", 0.0661, 0.5644, 0.3334], ["O", 0.5754, 0.1824, 0.3792], ["Si", 0.6901, 0.1203, 0.7224], ["O", 0.4193, 0.037, 0.2889], ["O", 0.485, 0.9647, 0.8893], ["O", 0.3706, 0.1298, 0.7052], ["O", 0.0667, 0.2788, 0.3916], ["O", 0.1343, 0.1006, 0.1894], ["O", 0.1764, 0.8444, 0.7389], ["Ta", 0.3974, 0.4867, 0.7568], ["O", 0.7434, 0.6006, 0.3745], ["Ta", 0.1574, 0.4096, 0.3356], ["O", 0.3106, 0.8084, 0.9311], ["Ta", 0.4177, 0.2069, 0.3147], ["O", 0.8951, 0.5851, 0.1169], ["O", 0.114, 0.1487, 0.5761], ["O", 0.9574, 0.7645, 0.2355], ["O", 0.0062, 0.3486, 0.685], ["O", 0.3261, 0.6423, 0.7005], ["Ta", 0.2489, 0.7675, 0.6149], ["Ta", 0.9111, 0.0768, 0.8943], ["Ta", 0.0652, 0.9543, 0.2094], ["Si", 0.4572, 0.221, 0.7756], ["O", 0.7397, 0.8711, 0.3754], ["Si", 0.6685, 0.4904, 0.3355], ["O", 0.2721, 0.9318, 0.5577], ["O", 0.6884, 0.4503, 0.2034], ["O", 0.6206, 0.9971, 0.1778], ["O", 0.6216, 0.7339, 0.5128], ["O", 0.0807, 0.7279, 0.9116], ["Ta", 0.057, 0.7218, 0.3683], ["O", 0.8136, 0.3954, 0.0203], ["Ta", 0.6527, 0.7434, 0.3425], ["O", 0.9665, 0.5275, 0.9038]]}, "structure_after_r2scan": {"lattice_angstrom": [[11.598, -0.084, -0.422], [-0.084, 11.261, 0.15], [-0.422, 0.15, 11.949]], "sites_fractional": [["O", 0.0217, 0.1886, 0.0185], ["Ta", 0.7906, 0.7819, 0.8886], ["O", 0.8963, 0.2203, 0.5106], ["O", 0.7319, 0.6963, 0.1924], ["Ta", 0.765, 0.0646, 0.1757], ["O", 0.4676, 0.3392, 0.3486], ["O", 0.4454, 0.2212, 0.1587], ["Ta", 0.1146, 0.4538, 0.6503], ["O", 0.0544, 0.0246, 0.8512], ["O", 0.7825, 0.0132, 0.5261], ["Si", 0.3704, 0.9245, 0.9516], ["O", 0.8534, 0.9362, 0.8682], ["O", 0.7069, 0.3506, 0.4158], ["O", 0.5094, 0.6076, 0.7025], ["O", 0.8453, 0.8005, 0.0413], ["Si", 0.4293, 0.4641, 0.2885], ["Si", 0.5658, 0.9245, 0.7897], ["Ta", 0.7329, 0.1906, 0.4709], ["O", 0.4315, 0.9006, 0.0739], ["Ta", 0.4178, 0.3409, 0.042], ["O", 0.6005, 0.2266, 0.8107], ["O", 0.0771, 0.3795, 0.1916], ["O", 0.3445, 0.1407, 0.4511], ["Si", 0.0245, 0.1805, 0.483], ["O", 0.15, 0.836, 0.3062], ["O", 0.8351, 0.0536, 0.0414], ["O", 0.6911, 0.2058, 0.6193], ["O", 0.4086, 0.2489, 0.9052], ["O", 0.2598, 0.0102, 0.9435], ["O", 0.6578, 0.0223, 0.7547], ["O", 0.01, 0.0432, 0.4409], ["O", 0.7922, 0.1048, 0.335], ["Si", 0.8567, 0.7018, 0.1418], ["O", 0.7255, 0.2205, 0.1448], ["O", 0.9396, 0.8011, 0.4426], ["O", 0.3074, 0.4986, 0.3361], ["O", 0.7556, 0.6153, 0.9359], ["O", 0.5218, 0.7938, 0.2567], ["O", 0.6336, 0.8145, 0.8525], ["O", 0.2528, 0.271, 0.2736], ["Ta", 0.1393, 0.2457, 0.1327], ["Si", 0.4987, 0.9218, 0.1934], ["Si", 0.8531, 0.522, 0.9833], ["O", 0.8728, 0.713, 0.7747], ["O", 0.403, 0.4927, 0.9284], ["O", 0.1334, 0.7068, 0.5191], ["Ta", 0.1441, 0.8816, 0.8929], ["O", 0.1706, 0.4335, 0.5056], ["Ta", 0.8664, 0.9547, 0.4179], ["Ta", 0.2873, 0.1046, 0.5851], ["O", 0.5096, 0.8736, 0.6719], ["O", 0.4584, 0.3819, 0.7246], ["O", 0.4137, 0.4621, 0.1542], ["O", 0.5815, 0.3612, 0.0315], ["O", 0.8256, 0.1766, 0.8129], ["O", 0.91, 0.9736, 0.237], ["O", 0.2483, 0.3039, 0.0423], ["Ta", 0.5071, 0.7298, 0.5961], ["Si", 0.988, 0.6369, 0.8166], ["O", 0.3626, 0.7392, 0.5295], ["O", 0.2433, 0.4274, 0.7512], ["O", 0.0496, 0.5956, 0.7073], ["Si", 0.7045, 0.3562, 0.0991], ["O", 0.0808, 0.8937, 0.0504], ["O", 0.5532, 0.5386, 0.3241], ["O", 0.0718, 0.5578, 0.3384], ["O", 0.5801, 0.1473, 0.3948], ["Si", 0.6978, 0.1597, 0.7486], ["O", 0.4295, 0.0109, 0.2668], ["O", 0.4674, 0.968, 0.8662], ["O", 0.3926, 0.1615, 0.699], ["O", 0.0655, 0.2718, 0.3885], ["O", 0.1319, 0.0782, 0.1993], ["O", 0.1432, 0.8543, 0.7317], ["Ta", 0.3848, 0.5155, 0.779], ["O", 0.7544, 0.5828, 0.3821], ["Ta", 0.1627, 0.4045, 0.3428], ["O", 0.2968, 0.8059, 0.9112], ["Ta", 0.4341, 0.1765, 0.316], ["O", 0.9043, 0.5773, 0.1017], ["O", 0.1375, 0.1648, 0.578], ["O", 0.9613, 0.7528, 0.227], ["O", 0.0188, 0.34, 0.677], ["O", 0.2921, 0.6585, 0.7241], ["Ta", 0.2294, 0.7772, 0.6286], ["Ta", 0.9266, 0.088, 0.9139], ["Ta", 0.0614, 0.9309, 0.1952], ["Si", 0.4644, 0.2522, 0.7871], ["O", 0.7361, 0.8628, 0.3481], ["Si", 0.6843, 0.4674, 0.3365], ["O", 0.2807, 0.9421, 0.5904], ["O", 0.7097, 0.4354, 0.2098], ["O", 0.6249, 0.9822, 0.1639], ["O", 0.6097, 0.7225, 0.4863], ["O", 0.0632, 0.7274, 0.8973], ["Ta", 0.0539, 0.7167, 0.3701], ["O", 0.8035, 0.3915, 0.0148], ["Ta", 0.6577, 0.7217, 0.3289], ["O", 0.9509, 0.5208, 0.8921]]}, "run_times": ["r²SCAN and HSE06 on the channel's crystal in our DFT code (8 atoms): 44 s on 16 vCPUs (Intel Xeon).", "melt, quench and vibrations of the glass with PET-MAD, 6 runs (99 atoms): 1,942 to 2,043 s each on 4 vCPUs (AMD EPYC).", "r²SCAN relaxation of the glass in our DFT code, 6 runs (99 atoms): 217 to 488 s each on 16 vCPUs (AMD EPYC, Intel Xeon).", "levels of the glass in our DFT code, once with HSE06 and twice with dielectric-dependent PBE0, 6 runs (99 atoms): 219 to 528 s each on 16 vCPUs (AMD EPYC, Intel Xeon).", "melt and quench of the insulator on the channel with PET-MAD, 10 runs (236 atoms): 1,180 to 1,805 s each on 16 vCPUs (AMD EPYC).", "r²SCAN relaxation of the stack in our DFT code, 10 runs (236 atoms): 239 to 751 s each on 16 vCPUs (AMD EPYC, Intel Xeon)."]}